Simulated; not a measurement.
{"formula": "Rh4IrPt3", "space_group": "C2/m", "property": "optical response and colour of a metal", "method": {"name": "r²SCAN", "program": "dft", "known_error": "In our tests on 21 metals, its reflectance near 633 nm missed the measured one by 4 percentage points in the median, but by 19 to 28 in copper, TiN and AuAl₂, and in an earlier test by 38 in VN."}, "notes": ["The spectrum is that of independent particles, without local fields or spin–orbit coupling. The free electrons' damping isn't calculated, but taken as 0.1 eV. The transitions between bands are smeared by 0.1 eV, and their lifetimes, which would smooth peaks and dips, are left out.", "A reflectance is a flat surface's at normal incidence, and the colour is that of its mirror reflection in daylight. They and ε are means over polarisations. The film is free-standing and has that mean ε, and the sunlight is AM1.5G. The sphere is far smaller than the wavelength, and a value for a range is a mean over photon energy.", "The lowest plasmon is taken as the first energy at which ε₁ rises through zero with an ε₂ under 2, or under 5 if that zero is sharp."], "structure": {"cell": {"a": 8.628, "b": 3.852, "c": 7.725, "beta": 116.6}, "sites": [["Rh", "4i", 0.2501, 0, 0.3728], ["Rh", "4i", 0.25, 0, 0.8772], ["Ir", "2a", 0, 0, 0], ["Pt", "2c", 0, 0, 0.5], ["Pt", "4i", 0.4984, 0, 0.7544]], "relaxed_in": "r²SCAN", "starting_structure": "a calculated one from the Alexandria database"}, "values": {"unscreened_plasma_energy_of_free_electrons_eV": 6.76, "least_unscreened_plasma_energy_over_polarisations_eV": 6.54, "polarisation_of_plasmon_and_onset": "none, as they are those of the mean ε", "lowest_plasmon_eV": null, "interband_onset_eV": null, "reflectance_percent": {"450 nm": 76, "550 nm": 79, "633 nm": 81, "650 nm": 81}, "permittivity_at_633_nm": {"ε1": -31, "ε2": 28}, "interband_ε2": {"0.5 eV": 223, "0.75 eV": 94, "1 eV": 64, "1.25 eV": 49, "1.5 eV": 40, "2 eV": 26, "3 eV": 14, "5 eV": 4.0}, "plasmonic_quality_−ε1/ε2_at_633_nm": 1.1, "colour_CIELAB": {"L*": 91, "a*": 0, "b*": 2, "C*": 2}, "sunlight_absorbed_by_an_opaque_piece_percent": 17, "daylight_through_a_10_nm_film_percent": 12, "width_of_hyperbolic_range_eV": 0.0, "absorption_of_a_small_sphere_in_water_um2_per_um3": {"400 to 700 nm": 7.3, "700 to 1350 nm": 1.5}, "mean_interband_ε2_from_800_to_2500_nm": 78}, "ground_state": {"method": "r²SCAN", "program": "dft", "energy_above_hull_meV_per_atom": 18, "magnetic_order": "none"}, "notes_on_the_results": {"notes": ["The free electrons' plasma energy is 6.76 eV (6.9 nearly perpendicular to the bc plane, 6.8 along b and 6.5 at 5° from c). The mean ε₁ first rises through zero at 8.42 eV, but with an ε₂ of 2.5 that is too damped to count as a plasmon. With such a loss a zero counts only if its width is under a fifth of its energy, and this one's width is 5.11 eV. The mean ε has no plasmon up to 24 eV.", "The mean ε₂ of the transitions between bands is already over 1 at 0.3 eV, the lowest energy that is looked at, so no onset is given.", "The absorption of a small sphere of it in water has no strong, clear peak between 0.5 and 5 eV, but rises to 103 μm² per μm³ by 5 eV. The sphere's plasmon needs ε₁ near −3.5 and a small ε₂."]}, "run_times": {"this_property": ["r²SCAN single point with independent-particle optics (8 atoms, 540 k-points, 148 bands, k·p interpolation between the k-points): 4.1 min on 4 vCPUs (AMD EPYC)."]}}